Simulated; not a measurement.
{"formula": "U6Ni", "space_group": "I4/mcm", "property": "orbital make-up of the electronic states", "method": {"name": "r²SCAN, with Löwdin's projections of the states", "program": "our DFT code", "known_error": "In our tests on 61 crystals, our DFT code and VASP agreed within 0.05 eV on a centre and 1 point on a share nine times in ten, but another choice of orbitals often changes a share by 10 to 60% of itself, and typically moves a centre by 0.1 eV, or by 0.3 for an early metal's d and 0.7 for a metal's p."}, "notes": ["Our DFT code projects the states on free atoms' orbitals, made orthogonal by Löwdin's method, and our own script averages over energy, so counts and shares are approximate.", "A shell's centre is the mean energy of the middle 80% of its filled states, over all its element's atoms, and its marks are the means around their 10% and 90% points. Its count includes its share of the bonds, so a formally empty shell has one too.", "Energies are from the Fermi level, and states are counted down to −12 eV, or −17 for U 6d. A shell may have gaps between its marks, so its centre is a mean and needn't be a level. Weight in a distant band can pull a mark far out, and the centre too.", "In reality the 5f states of U are much changed by spin–orbit coupling and by correlation, which are left out, so their figures are only a rough guide.", "Densities of states are of both spins, and are converged to about 5%, except beside narrow peaks and in dips. Those at the Fermi level are averaged over about 0.1 eV, so beside a steep edge they take in its tail.", "The rest of the states lies in shells that aren't named, such as most elements' outer s, or in no orbital, as between the atoms. Most metals' empty p shells aren't projected on, so their neighbours' counts and shares take in part of that weight.", "The d shell of U is wide enough to take in part of the neighbours' states, so its weight in the filled states and at the Fermi level can be too high.", "The remaining notes are on the crystal's structure and ground state.", "A partly filled 5f shell has several states in r²SCAN, and a calculation can end in one that is up to 0.1 eV per atom above the lowest, with another gap and another ranking of the magnetic orders. In our tests, r²SCAN's volumes for metals with moments on uranium ran from 4% too small to 7% too large.", "DFT can miss strong correlation in the 5f bands of uranium, so the real states at the Fermi level may be quite different.", "r²SCAN can give a metal moments that are too large, or that the real one lacks, and can choose the wrong order."], "caution": "The crystal's structure or ground state is in some doubt; see the notes after the results.", "values": {"filled_shells": {"U 6d": {"electrons_per_atom": 2.6, "centre_eV": -2.29, "lower_mark_eV": -4.0, "upper_mark_eV": -0.6}, "U 5f": {"electrons_per_atom": 3.0, "centre_eV": -0.99, "lower_mark_eV": -2.6, "upper_mark_eV": -0.2}, "Ni 3d": {"electrons_per_atom": 8.6, "centre_eV": -2.82, "lower_mark_eV": -3.7, "upper_mark_eV": -1.6}}, "states_at_the_fermi_level_per_eV_per_atom": 1.78, "mean_states_per_eV_per_atom_in_ranges_from_the_fermi_level": {"−1.5 to 0 eV": 1.88, "−0.3 to 0 eV": 1.91, "0 to 0.3 eV": 2.14, "0 to 1.5 eV": 3.11}, "shares_at_the_fermi_level_percent": {"U 5f": 77, "U 6d": 15, "Ni 3d": 3, "the rest": 5}, "states_at_the_fermi_level_per_eV_per_atom_of_its_element": {"U 6d": 0.32, "U 5f": 1.59, "Ni 3d": 0.39}}, "structure": {"cell": {"a": 10.29, "c": 5.069}, "sites": [["U", "8h", 0.0943, 0.5943, 0], ["U", "16k", 0.1096, 0.2163, 0], ["Ni", "4a", 0, 0, 0.25]], "relaxed_in": "r²SCAN", "starting_structure": "a measured one from the Crystallography Open Database"}, "ground_state": {"method": "r²SCAN", "program": "our DFT code", "energy_above_hull_meV_per_atom": 69, "magnetic_order": "ferromagnetic", "kind_of_order_is_decided_in_this_method": false}, "notes_on_the_results": {"notes": ["Within 1.5 eV of the Fermi level the density of states, per eV and atom and averaged over about 0.1 eV, is highest (4.57) at +1.40 eV. Within 1.5 eV of the Fermi level it is lowest (1.42) at the lower end of that range.", "The remaining notes are on the crystal's structure and ground state.", "The ground state's moments on uranium are the spins alone, without the orbital moments that spin–orbit coupling brings. The real moments on uranium, and their order, may be quite different, and in many such metals they vanish.", "The magnetic order is undecided, since the lowest states are too close to rank with confidence."]}, "run_times": {"this_property": ["Our DFT code, r²SCAN single point with density of states (14 atoms, 8×8×8 k-mesh, 15×15×15 k-mesh for the density of states, spin-polarised): 5.1 min on 16 vCPUs (AMD EPYC)."]}}